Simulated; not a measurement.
{"material": "HfPt₃ on c-BN(001)", "family": "contacts to nitride semiconductors", "design": {"semiconductor": "c-BN", "face": "(001)", "contact": "HfPt3"}, "name": "HfPt₃ on c-BN(001)", "semiconductor": "c-BN", "semiconductor_face": "(001)", "contact": "HfPt3", "contact_structure": "relaxed from COD 1523507", "contact_space_group": "P6_3/mmc", "spin": "none, so any magnetic order is left out", "terminating_element": null, "segregated_element": null, "method": "Periodic cells of alternating semiconductor and contact, each with two interfaces and its own orientation of the contact, which takes the strain. The learned potential PET-MAD chose each cell's endings and arrangement. Our DFT code then relaxed all but the semiconductor's middle in r²SCAN (PAW, 480 eV). A barrier joins r²SCAN's Fermi level to the bulk's HSE06 band edges through the electrostatic potential in that middle, with spin–orbit coupling in the valence edge. It and the interface energy are means of the cell's two interfaces. The interface energy is against the bulk semiconductor and the strained contact, whose strain energy is the learned potential's, at the chemical potentials given, which are in the middle of any range that is left free, and against the pure element for any added atoms. That with no reservoir has each cell at the potentials that favour it least, of those that the two crystals allow. A relaxation has settled once its forces are under 0.12 eV/Å and the next step promises under 0.03 eV, or once they are under 0.35 eV/Å and two steps have gained under 0.03 eV.", "check_against_measurements": {"summary": "This method failed its comparison with measurements on such contacts. Against published electron barriers of 13 contacts on GaN and AlN, it was 1.16 eV off (root mean square), though studies of n-type and p-type layers differ by more than that among themselves. Within one study, the difference between two contacts was 1.00 eV off, which is worse than the 0.42 eV of predicting none. AlGaN₂, BN, most compounds and interface energies are unchecked. That comparison came before the search was made to favour stoichiometric faces, and a rerun of most of its cases was still worse than predicting none. The calculated gaps of GaN and AlN are 3.15 and 5.61 eV, against a measured 3.43 (Liu et al., MRS Proceedings) and 6.02 (Physical Review B 82, 075208, 2010). So these values are this method's, and aren't known to be a real contact's.", "properties": {}}, "notes": ["with one cell, the barrier is that of the arrangement found, and another search could give a different one", "every interface is clean and at 0 K; the search lets the outer 3 to 4 Å of each crystal mix, which for a reactive metal can take up most or all of the contact, as that may be only 11 Å thick", "the search is short and can miss the lowest arrangement, and the barriers have no image lowering or band bending", "the k-mesh is shifted to leave out the zone's centre, so states at a band's very edge aren't sampled; a negative barrier means that the Fermi level lies in the band, and its size is rough", "VASP supplied the band edges' small steps from the k-mesh to the true extrema, and the spin–orbit shift", "in choosing the cells, any more or less N than a stoichiometric face has was priced at whichever end of the semiconductor's range of chemical potentials favours it least"], "electron_barrier_eV": 3.29, "hole_barrier_eV": 2.49, "hse06_band_gap_eV": 5.78, "interface_energy_J_per_m2": 4.25, "interface_energy_with_no_reservoir_J_per_m2": 4.95, "values_are": "means over the cells", "cells_without_a_result": 0, "barrier_standard_error_eV": 0.27, "barrier_standard_error_is": "from the 0.27 eV by which such a contact's cells usually scatter", "chemical_potentials_against_the_elements_eV": {"B": -1.32, "N": -1.32, "Hf": -2.3, "Pt": -0.77}, "cells": [{"contact_face": "(10-10)", "contact_strains_percent": [6.2, -6.3], "area_angstrom2": 52.2, "formula": "B76Hf14N76Pt36", "electron_barrier_eV": 3.29, "hole_barrier_eV": 2.49, "interface_energy_J_per_m2": 4.25, "rough_electron_barriers_at_the_semiconductors_upper_and_lower_faces_from_the_field_in_its_middle_eV": [3.08, 3.49], "k_mesh": [6, 4, 1], "largest_force_eV_per_angstrom": 0.26, "relaxation_settled": true, "thickest_mixed_layer_angstrom": 0.0, "contact_atoms": 50, "contact_atoms_over_3.6_angstrom_from_the_semiconductors": 35, "structure_from_the_learned_potential": {"lattice_angstrom": [[2.555, 5.11, 0.0], [-7.665, 5.11, 0.0], [2.006, -1.88, 33.579]], "species": ["Pt", "Pt", "Pt", "Hf", "Pt", "Pt", "Pt", "Pt", "Pt", "Hf", "Pt", "Hf", "B", "B", "B", "B", "N", "N", "N", "N", "N", "N", "N", "N", "B", "B", "B", "B", "B", "B", "B", "B", "N", "N", "N", "N", "N", "N", "N", "N", "B", "B", "B", "B", "B", "B", "B", "B", "N", "N", "N", "N", "N", "N", "N", "N", "B", "B", "B", "B", "B", "B", "B", "B", "N", "N", "N", "N", "N", "N", "N", "N", "B", "B", "B", "B", "B", "B", "B", "B", "N", "N", "N", "N", "N", "N", "N", "N", "B", "B", "B", "B", "B", "B", "B", "B", "N", "N", "N", "N", "N", "N", "N", "N", "B", "B", "B", "B", "B", "B", "B", "B", "N", "N", "N", "N", "N", "N", "N", "N", "B", "B", "B", "B", "B", "B", "B", "B", "N", "N", "N", "N", "N", "N", "N", "N", "B", "B", "B", "B", "B", "B", "B", "B", "N", "N", "N", "N", "N", "N", "N", "N", "B", "B", "B", "B", "B", "B", "B", "B", "N", "N", "N", "N", "Pt", "Pt", "Pt", "Hf", "Hf", "Hf", "Pt", "Pt", "Pt", "Hf", "Pt", "Pt", "Pt", "Pt", "Pt", "Hf", "Pt", "Pt", "Pt", "Pt", "Hf", "Hf", "Pt", "Pt", "Pt", "Hf", "Pt", "Pt", "Pt", "Pt", "Pt", "Hf", "Pt", "Pt", "Pt", "Pt", "Hf", "Hf"], "cartesian_positions_angstrom": [[-1.301, 6.324, -11.217], [-2.653, 3.79, -11.062], [-6.946, 5.196, -10.655], [-5.805, 7.778, -10.32], [-3.06, 7.774, -9.763], [0.697, 5.066, -9.446], [-0.642, 2.584, -9.248], [-4.583, 5.185, -9.097], [-1.823, 5.148, -8.848], [-7.364, 5.155, -8.022], [-4.846, 7.554, -7.847], [-1.296, 7.696, -7.65], [-0.134, 5.143, -7.322], [-0.058, 2.571, -7.234], [-4.974, 5.088, -7.071], [-2.51, 5.124, -7.006], [-0.018, 3.849, -6.46], [-0.049, 6.323, -6.374], [0.011, 1.391, -6.354], [-5.084, 8.991, -6.334], [-5.05, 3.852, -6.29], [-2.605, 3.875, -6.26], [-2.541, 6.367, -6.258], [-5.116, 6.301, -6.244], [-1.303, 1.293, -5.486], [1.31, 3.847, -5.487], [-3.834, 8.922, -5.442], [-1.298, 3.815, -5.426], [-6.403, 6.41, -5.403], [-1.268, 6.358, -5.378], [-3.809, 6.402, -5.373], [-3.825, 3.855, -5.329], [1.276, 5.118, -4.556], [-1.287, 2.55, -4.537], [1.273, 2.577, -4.531], [-6.402, 5.115, -4.511], [-1.266, 5.084, -4.502], [-3.831, 7.672, -4.502], [-1.274, 7.653, -4.48], [-3.827, 5.12, -4.458], [-5.108, 7.675, -3.609], [-0.002, 0.006, -3.62], [-2.55, 5.106, -3.588], [-2.56, 7.667, -3.596], [-5.112, 5.113, -3.6], [-0.003, 2.554, -3.613], [0.005, 5.102, -3.614], [-2.551, 2.549, -3.596], [-5.11, 8.942, -2.71], [0.0, 1.278, -2.71], [-2.555, 6.387, -2.71], [-5.11, 3.832, -2.71], [-5.11, 6.387, -2.71], [0.0, 3.832, -2.71], [0.0, 6.387, -2.71], [-2.555, 3.832, -2.71], [-3.832, 6.387, -1.807], [-3.832, 8.942, -1.807], [-1.278, 3.832, -1.807], [-1.278, 6.387, -1.807], [-3.832, 3.832, -1.807], [-6.387, 6.387, -1.807], [1.278, 3.832, -1.807], [-1.278, 1.278, -1.807], [-3.832, 7.665, -0.903], [-6.387, 5.11, -0.903], [-1.278, 5.11, -0.903], [-1.278, 7.665, -0.903], [-3.832, 5.11, -0.903], [-6.387, 7.665, -0.903], [1.278, 5.11, -0.903], [-1.278, 2.555, -0.903], [-2.555, 5.11, 0.0], [-2.555, 7.665, 0.0], [0.0, 2.555, 0.0], [0.0, 5.11, 0.0], [-2.555, 2.555, 0.0], [-5.11, 5.11, 0.0], [-5.11, 7.665, 0.0], [0.0, 0.0, 0.0], [-2.555, 6.387, 0.903], [-5.11, 3.832, 0.903], [0.0, 3.832, 0.903], [0.0, 6.387, 0.903], [-2.555, 3.832, 0.903], [-5.11, 6.387, 0.903], [-5.11, 8.942, 0.903], [0.0, 1.278, 0.903], [-1.278, 3.832, 1.807], [-1.278, 6.387, 1.807], [-6.387, 6.387, 1.807], [1.278, 3.832, 1.807], [-1.278, 1.278, 1.807], [-3.832, 3.832, 1.807], [-3.832, 6.387, 1.807], [-3.832, 8.942, 1.807], [-1.278, 5.11, 2.71], [-1.278, 7.665, 2.71], [-6.387, 7.665, 2.71], [1.278, 5.11, 2.71], [-1.278, 2.555, 2.71], [-3.832, 5.11, 2.71], [-3.832, 7.665, 2.71], [-6.387, 5.11, 2.71], [0.001, 2.56, 3.606], [0.001, 5.117, 3.607], [-5.109, 5.11, 3.602], [-5.11, 7.668, 3.6], [0.0, 0.004, 3.603], [-2.553, 2.552, 3.605], [-2.554, 5.111, 3.603], [-2.554, 7.663, 3.599], [-5.107, 8.946, 4.506], [-2.558, 3.829, 4.506], [-5.112, 6.39, 4.505], [0.004, 3.838, 4.51], [-2.555, 6.387, 4.507], [-5.112, 3.828, 4.503], [-0.001, 1.283, 4.512], [-0.003, 6.39, 4.519], [-3.836, 3.819, 5.394], [-3.833, 8.943, 5.401], [-3.834, 6.385, 5.393], [-6.384, 6.397, 5.403], [1.284, 3.841, 5.402], [-1.276, 1.285, 5.415], [-1.275, 3.83, 5.41], [-1.283, 6.386, 5.41], [-3.83, 5.098, 6.279], [-6.39, 5.116, 6.301], [1.281, 5.114, 6.313], [-1.288, 7.658, 6.311], [-6.374, 7.679, 6.304], [-3.851, 7.662, 6.303], [-1.279, 5.103, 6.315], [-1.26, 2.561, 6.324], [-5.09, 5.112, 7.16], [-2.574, 5.08, 7.188], [-2.583, 7.66, 7.181], [-0.001, 0.014, 7.193], [-2.555, 2.545, 7.197], [0.006, 5.111, 7.21], [0.043, 2.569, 7.22], [-5.115, 7.676, 7.219], [-2.599, 6.357, 8.079], [-0.005, 6.388, 8.088], [-5.113, 3.854, 8.083], [0.032, 1.29, 8.106], [-2.582, 3.819, 8.119], [-5.11, 6.376, 8.103], [-5.109, 8.957, 8.134], [0.035, 3.828, 8.15], [-1.35, 6.344, 8.971], [-3.808, 9.225, 8.979], [-3.867, 6.389, 8.968], [-3.87, 3.68, 8.989], [-1.213, 1.333, 9.011], [-6.354, 6.132, 9.013], [1.301, 3.989, 9.036], [-1.26, 3.822, 9.034], [-1.321, 5.104, 9.842], [-1.424, 7.602, 9.884], [1.398, 5.192, 9.897], [-1.287, 2.584, 9.929], [-3.526, 7.692, 10.575], [-4.483, 5.135, 10.721], [-6.303, 7.486, 10.798], [-0.071, 6.276, 11.063], [-7.307, 4.844, 11.409], [-2.138, 4.04, 11.433], [0.513, 4.304, 12.719], [-0.697, 1.913, 12.73], [-5.155, 3.491, 13.107], [-3.999, 6.093, 13.219], [-2.606, 3.384, 14.083], [-5.135, 8.351, 14.14], [-6.453, 5.759, 14.15], [-1.412, 6.03, 13.613], [-0.031, 3.199, 15.133], [1.143, 5.78, 15.037], [-4.486, 4.557, 15.686], [-3.139, 7.175, 15.643], [-0.621, 7.16, 16.58], [-4.489, 9.652, 16.622], [-5.728, 7.075, 16.582], [-1.92, 4.677, 16.47], [-0.642, 1.912, 17.519], [0.612, 4.534, 17.514], [-3.806, 5.86, 18.158], [-2.546, 8.406, 18.193], [-1.263, 5.848, 19.05], [-6.363, 5.829, 19.066], [-5.109, 8.374, 19.081], [-2.513, 3.327, 18.994], [1.309, 5.77, 19.899], [-0.005, 3.206, 20.044], [-3.178, 7.081, 20.628], [-4.422, 4.643, 20.574], [-1.947, 4.462, 21.587], [-5.715, 7.084, 21.589], [-4.423, 9.68, 21.54], [-0.562, 7.056, 21.425]]}, "structure_relaxed_in_r2scan": {"lattice_angstrom": [[2.555, 5.11, 0.0], [-7.665, 5.11, 0.0], [1.847, -1.88, 33.514]], "species": ["Pt", "Pt", "Pt", "Hf", "Pt", "Pt", "Pt", "Pt", "Pt", "Hf", "Pt", "Hf", "B", "B", "B", "B", "N", "N", "N", "N", "N", "N", "N", "N", "B", "B", "B", "B", "B", "B", "B", "B", "N", "N", "N", "N", "N", "N", "N", "N", "B", "B", "B", "B", "B", "B", "B", "B", "N", "N", "N", "N", "N", "N", "N", "N", "B", "B", "B", "B", "B", "B", "B", "B", "N", "N", "N", "N", "N", "N", "N", "N", "B", "B", "B", "B", "B", "B", "B", "B", "N", "N", "N", "N", "N", "N", "N", "N", "B", "B", "B", "B", "B", "B", "B", "B", "N", "N", "N", "N", "N", "N", "N", "N", "B", "B", "B", "B", "B", "B", "B", "B", "N", "N", "N", "N", "N", "N", "N", "N", "B", "B", "B", "B", "B", "B", "B", "B", "N", "N", "N", "N", "N", "N", "N", "N", "B", "B", "B", "B", "B", "B", "B", "B", "N", "N", "N", "N", "N", "N", "N", "N", "B", "B", "B", "B", "B", "B", "B", "B", "N", "N", "N", "N", "Pt", "Pt", "Pt", "Hf", "Hf", "Hf", "Pt", "Pt", "Pt", "Hf", "Pt", "Pt", "Pt", "Pt", "Pt", "Hf", "Pt", "Pt", "Pt", "Pt", "Hf", "Hf", "Pt", "Pt", "Pt", "Hf", "Pt", "Pt", "Pt", "Pt", "Pt", "Hf", "Pt", "Pt", "Pt", "Pt", "Hf", "Hf"], "cartesian_positions_angstrom": [[-1.269, 6.359, -11.222], [-2.577, 3.834, -11.083], [-6.921, 5.173, -10.612], [-5.785, 7.77, -10.329], [-3.049, 7.728, -9.744], [0.728, 5.089, -9.455], [-0.62, 2.61, -9.253], [-4.557, 5.186, -9.094], [-1.802, 5.138, -8.87], [-7.392, 5.158, -7.995], [-4.804, 7.552, -7.828], [-1.311, 7.685, -7.618], [-0.141, 5.139, -7.302], [-0.09, 2.573, -7.233], [-4.956, 5.075, -7.088], [-2.5, 5.109, -7.025], [-0.018, 3.846, -6.44], [-0.05, 6.324, -6.371], [-0.009, 1.389, -6.349], [-5.082, 8.976, -6.336], [-5.054, 3.853, -6.296], [-2.606, 3.862, -6.265], [-2.544, 6.354, -6.258], [-5.119, 6.281, -6.265], [-1.312, 1.289, -5.486], [1.304, 3.839, -5.486], [-3.833, 8.937, -5.448], [-1.307, 3.813, -5.432], [-6.411, 6.399, -5.418], [-1.272, 6.345, -5.384], [-3.809, 6.401, -5.382], [-3.821, 3.854, -5.338], [1.277, 5.114, -4.559], [-1.293, 2.552, -4.539], [1.275, 2.565, -4.537], [-6.398, 5.113, -4.517], [-1.272, 5.085, -4.496], [-3.827, 7.672, -4.515], [-1.273, 7.652, -4.493], [-3.83, 5.12, -4.466], [-5.114, 7.674, -3.622], [-0.006, -0.0, -3.63], [-2.553, 5.107, -3.591], [-2.553, 7.665, -3.606], [-5.115, 5.118, -3.603], [-0.003, 2.556, -3.629], [0.005, 5.101, -3.624], [-2.555, 2.551, -3.609], [-5.11, 8.942, -2.71], [0.0, 1.278, -2.71], [-2.555, 6.387, -2.71], [-5.11, 3.832, -2.71], [-5.11, 6.387, -2.71], [0.0, 3.832, -2.71], [0.0, 6.387, -2.71], [-2.555, 3.832, -2.71], [-3.832, 6.387, -1.807], [-3.832, 8.942, -1.807], [-1.278, 3.832, -1.807], [-1.278, 6.387, -1.807], [-3.832, 3.832, -1.807], [-6.387, 6.387, -1.807], [1.278, 3.832, -1.807], [-1.278, 1.278, -1.807], [-3.832, 7.665, -0.903], [-6.387, 5.11, -0.903], [-1.278, 5.11, -0.903], [-1.278, 7.665, -0.903], [-3.832, 5.11, -0.903], [-6.387, 7.665, -0.903], [1.278, 5.11, -0.903], [-1.278, 2.555, -0.903], [-2.555, 5.11, 0.0], [-2.555, 7.665, 0.0], [0.0, 2.555, 0.0], [0.0, 5.11, 0.0], [-2.555, 2.555, 0.0], [-5.11, 5.11, 0.0], [-5.11, 7.665, 0.0], [0.0, 0.0, 0.0], [-2.555, 6.387, 0.903], [-5.11, 3.832, 0.903], [0.0, 3.832, 0.903], [0.0, 6.387, 0.903], [-2.555, 3.832, 0.903], [-5.11, 6.387, 0.903], [-5.11, 8.942, 0.903], [0.0, 1.278, 0.903], [-1.278, 3.832, 1.807], [-1.278, 6.387, 1.807], [-6.387, 6.387, 1.807], [1.278, 3.832, 1.807], [-1.278, 1.278, 1.807], [-3.832, 3.832, 1.807], [-3.832, 6.387, 1.807], [-3.832, 8.942, 1.807], [-1.278, 5.11, 2.71], [-1.278, 7.665, 2.71], [-6.387, 7.665, 2.71], [1.278, 5.11, 2.71], [-1.278, 2.555, 2.71], [-3.832, 5.11, 2.71], [-3.832, 7.665, 2.71], [-6.387, 5.11, 2.71], [-0.001, 2.56, 3.612], [-0.0, 5.111, 3.614], [-5.11, 5.109, 3.607], [-5.11, 7.666, 3.607], [-0.0, 0.007, 3.608], [-2.554, 2.552, 3.614], [-2.554, 5.108, 3.612], [-2.554, 7.657, 3.609], [-5.111, 8.949, 4.505], [-2.554, 3.828, 4.517], [-5.112, 6.387, 4.51], [0.009, 3.837, 4.519], [-2.557, 6.381, 4.519], [-5.112, 3.827, 4.505], [0.005, 1.285, 4.516], [0.005, 6.385, 4.522], [-3.836, 3.82, 5.409], [-3.835, 8.945, 5.401], [-3.837, 6.383, 5.408], [-6.384, 6.396, 5.414], [1.285, 3.844, 5.42], [-1.27, 1.291, 5.426], [-1.272, 3.831, 5.423], [-1.277, 6.376, 5.421], [-3.835, 5.098, 6.307], [-6.384, 5.112, 6.309], [1.286, 5.124, 6.327], [-1.284, 7.649, 6.319], [-6.378, 7.682, 6.319], [-3.841, 7.669, 6.304], [-1.278, 5.099, 6.336], [-1.269, 2.564, 6.339], [-5.104, 5.106, 7.191], [-2.572, 5.084, 7.228], [-2.575, 7.649, 7.196], [0.012, 0.012, 7.216], [-2.562, 2.546, 7.239], [0.01, 5.118, 7.242], [0.028, 2.575, 7.237], [-5.108, 7.686, 7.212], [-2.608, 6.364, 8.113], [-0.002, 6.391, 8.133], [-5.116, 3.827, 8.091], [0.046, 1.291, 8.121], [-2.578, 3.811, 8.148], [-5.115, 6.404, 8.094], [-5.091, 8.958, 8.147], [0.031, 3.84, 8.155], [-1.363, 6.352, 9.006], [-3.801, 8.997, 8.977], [-3.89, 6.386, 9.004], [-3.887, 3.725, 9.041], [-1.19, 1.309, 9.05], [-6.347, 6.336, 9.004], [1.306, 3.952, 9.067], [-1.249, 3.82, 9.056], [-1.37, 5.09, 9.877], [-1.398, 7.616, 9.942], [1.394, 5.168, 9.918], [-1.211, 2.572, 9.97], [-3.571, 7.71, 10.622], [-4.728, 5.154, 10.645], [-6.439, 7.512, 10.765], [-0.096, 6.204, 11.061], [-7.452, 4.777, 11.602], [-2.399, 4.044, 11.355], [0.324, 4.292, 12.766], [-0.812, 1.94, 12.736], [-5.308, 3.498, 13.144], [-4.122, 6.095, 13.198], [-2.72, 3.447, 13.992], [-5.276, 8.383, 14.132], [-6.569, 5.797, 14.159], [-1.527, 6.11, 13.529], [-0.171, 3.183, 15.146], [1.004, 5.771, 15.003], [-4.601, 4.581, 15.642], [-3.259, 7.202, 15.608], [-0.73, 7.198, 16.518], [-4.603, 9.677, 16.604], [-5.844, 7.1, 16.603], [-2.039, 4.713, 16.426], [-0.77, 1.888, 17.499], [0.492, 4.532, 17.481], [-3.922, 5.868, 18.154], [-2.651, 8.408, 18.174], [-1.372, 5.865, 19.001], [-6.473, 5.848, 19.059], [-5.208, 8.397, 19.06], [-2.626, 3.347, 18.942], [1.186, 5.772, 19.828], [-0.117, 3.215, 19.985], [-3.281, 7.073, 20.587], [-4.535, 4.653, 20.554], [-2.062, 4.504, 21.516], [-5.8, 7.132, 21.555], [-4.535, 9.727, 21.529], [-0.663, 7.076, 21.391]]}}], "notes_on_the_results": {"notes": ["the search could add or remove atoms at the chemical potentials given, as if from a reservoir, and the interface energy includes what that gained; had the two crystals been their only source, with pure elements left over, the same cells would give 4.95 J/m², or less if those elements reacted in turn"]}, "run_times": ["structure search with the learned potential PET-MAD (202 atoms): 1,204 s on 16 vCPUs (AMD EPYC).", "r²SCAN relaxation in our DFT code (202 atoms): 488 s on 16 vCPUs (Intel Xeon).", "r²SCAN single point in our DFT code (202 atoms): 1,883 s on 16 vCPUs (Intel Xeon)."]}